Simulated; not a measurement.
{"material": "amorphous Sr₂Y₂O₅ on 4H-SiC", "family": "amorphous insulators on GaN and silicon carbide", "design": {"channel": "4H-SiC", "host": "Y", "guest": "Sr", "share": 0.5, "nitrogen": 0}, "what": "one periodic stack of amorphous Sr₂Y₂O₅ and 4H-SiC(0001), with two interfaces", "formula": "Sr20Y20C120H24O62Si120", "method": "Quenched from the melt with the learned potential PET-MAD, and partly relaxed in r²SCAN with the channel's inner planes held. The barriers use this stack's line-up, HSE06 edges for the channel, and dielectric-dependent PBE0 edges for the vibrating glass. The channel is two mirrored halves, whose backs are capped with hydrogen and face each other across a gap.", "check_against_measurements": {"summary": "Barriers for holes were compared with 18 photoemission values from three groups, mostly of simple oxides on GaN. A change of insulator within one group's values was 0.63 eV off, against 1.03 eV for predicting no change, but among the metal oxides alone it was hardly better than predicting no change. Barriers for electrons failed the same check (1.6 eV off, no better than no change), and oxynitrides, the interface's own dipole and the other properties are unchecked.", "properties": {"barrier for holes": {"bar": "missed, with an error in a change of 0.63 eV, where 0.5 was allowed and predicting no change gives 1.03", "least_change_taken_as_resolved": "0.65 eV"}}, "failed": {"barrier for electrons": "an error in a change of 1.63 eV, against a bar of 0.50 and 1.60 for predicting no change"}}, "known_limit": "Against 12 measured cases on GaN and SiC, ten of this method's conduction edges were within about 0.8 eV, as often high as low. MgO's was about 3 eV too low, and that of an oxide of Al and Ti 1.5 eV too high. So a change in the barrier for electrons between insulators was no better than predicting none.", "caveats": ["By our own rule, a cell is partly crystallised if its cations' strongest Bragg peak is over half a perfect crystal's. Glassy ones have 0.15 to 0.4 of it, and some lie between.", "The hybrid's gaps of these glasses can miss those of real films by about 2 eV either way. Silica's is 9.9 eV against a measured 8.9 (Afanas'ev and Stesmans, 2000), and MgO's barriers on GaN are 2.3 eV for holes and 0.1 for electrons, against a measured 1.2 and 2.8 (Supardan and colleagues, 2019)."], "quench_ps": 13.8, "partly_crystallised": false, "strongest_bragg_peak_of_the_cations": 0.263, "barriers_ev": {"electrons": -0.838, "holes": 2.808}, "r2scan_gap_at_one_k_point_ev": 1.433, "largest_force_left_ev_angstrom": 0.24, "structure_from_learned_potential": {"lattice_angstrom": [[9.228, 5.328, 0.0], [-9.228, 5.328, 0.0], [0.0, 0.0, 48.815]], "sites_fractional": [["Si", 0.9918, 0.507, 0.5624], ["Si", 0.1638, 0.8352, 0.5617], ["Si", 0.0022, 0.0025, 0.5509], ["Si", 0.1668, 0.3353, 0.563], ["Si", 0.3226, 0.6623, 0.5629], ["Si", 0.3359, 0.1675, 0.5615], ["Si", 0.501, 0.504, 0.5638], ["Si", 0.6664, 0.8374, 0.5626], ["Si", 0.4949, 0.9961, 0.5624], ["Si", 0.6629, 0.3329, 0.5625], ["Si", 0.8322, 0.6783, 0.562], ["Si", 0.8414, 0.172, 0.5634], ["C", 0.1617, 0.6687, 0.5485], ["C", 0.3321, 0.0005, 0.5483], ["C", 0.1695, 0.1707, 0.5481], ["C", 0.3325, 0.4999, 0.5495], ["C", 0.4962, 0.831, 0.5495], ["C", 0.4986, 0.3358, 0.549], ["C", 0.664, 0.6708, 0.5489], ["C", 0.8341, 0.0031, 0.5481], ["C", 0.6681, 0.1655, 0.5502], ["C", 0.8265, 0.5047, 0.5488], ["C", 0.0004, 0.8348, 0.5467], ["C", 0.0014, 0.3396, 0.5496], ["Si", 0.1661, 0.6669, 0.5102], ["Si", 0.3338, 0.9999, 0.51], ["Si", 0.1685, 0.1688, 0.5089], ["Si", 0.3333, 0.5003, 0.5107], ["Si", 0.4987, 0.8321, 0.5107], ["Si", 0.5004, 0.3343, 0.5104], ["Si", 0.6651, 0.6664, 0.5104], ["Si", 0.8319, 0.0004, 0.509], ["Si", 0.6671, 0.1667, 0.5109], ["Si", 0.8315, 0.5005, 0.5104], ["Si", 0.0, 0.832, 0.5084], ["Si", 0.0003, 0.3353, 0.5107], ["C", 0.1667, 0.5, 0.497], ["C", 0.3333, 0.8333, 0.497], ["C", 0.1667, 1.0, 0.497], ["C", 0.3333, 0.3333, 0.497], ["C", 0.5, 0.6667, 0.497], ["C", 0.5, 0.1667, 0.497], ["C", 0.6667, 0.5, 0.497], ["C", 0.8333, 0.8333, 0.497], ["C", 0.6667, 1.0, 0.497], ["C", 0.8333, 0.3333, 0.497], ["C", 0.0, 0.6667, 0.497], ["C", 0.0, 0.1667, 0.497], ["Si", 0.1667, 0.5, 0.4582], ["Si", 0.3333, 0.8333, 0.4582], ["Si", 0.1667, 1.0, 0.4582], ["Si", 0.3333, 0.3333, 0.4582], ["Si", 0.5, 0.6667, 0.4582], ["Si", 0.5, 0.1667, 0.4582], ["Si", 0.6667, 0.5, 0.4582], ["Si", 0.8333, 0.8333, 0.4582], ["Si", 0.6667, 1.0, 0.4582], ["Si", 0.8333, 0.3333, 0.4582], ["Si", 0.0, 0.6667, 0.4582], ["Si", 0.0, 0.1667, 0.4582], ["C", 0.1667, 0.6667, 0.4453], ["C", 0.3333, 0.0, 0.4453], ["C", 0.1667, 0.1667, 0.4453], ["C", 0.3333, 0.5, 0.4453], ["C", 0.5, 0.8333, 0.4453], ["C", 0.5, 0.3333, 0.4453], ["C", 0.6667, 0.6667, 0.4453], ["C", 0.8333, 0.0, 0.4453], ["C", 0.6667, 0.1667, 0.4453], ["C", 0.8333, 0.5, 0.4453], ["C", 0.0, 0.8333, 0.4453], ["C", 0.0, 0.3333, 0.4453], ["Si", 0.1667, 0.6667, 0.4066], ["Si", 0.3333, 0.0, 0.4066], ["Si", 0.1667, 0.1667, 0.4066], ["Si", 0.3333, 0.5, 0.4066], ["Si", 0.5, 0.8333, 0.4066], ["Si", 0.5, 0.3333, 0.4066], ["Si", 0.6667, 0.6667, 0.4066], ["Si", 0.8333, 0.0, 0.4066], ["Si", 0.6667, 0.1667, 0.4066], ["Si", 0.8333, 0.5, 0.4066], ["Si", 0.0, 0.8333, 0.4066], ["Si", 0.0, 0.3333, 0.4066], ["C", 1.0, 0.5, 0.3939], ["C", 0.1667, 0.8333, 0.3939], ["C", 0.0, 0.0, 0.3939], ["C", 0.1667, 0.3333, 0.3939], ["C", 0.3333, 0.6667, 0.3939], ["C", 0.3333, 0.1667, 0.3939], ["C", 0.5, 0.5, 0.3939], ["C", 0.6667, 0.8333, 0.3939], ["C", 0.5, 1.0, 0.3939], ["C", 0.6667, 0.3333, 0.3939], ["C", 0.8333, 0.6667, 0.3939], ["C", 0.8333, 0.1667, 0.3939], ["Si", 1.0, 0.5, 0.3551], ["Si", 0.1667, 0.8333, 0.3551], ["Si", 0.0, 0.0, 0.3551], ["Si", 0.1667, 0.3333, 0.3551], ["Si", 0.3333, 0.6667, 0.3551], ["Si", 0.3333, 0.1667, 0.3551], ["Si", 0.5, 0.5, 0.3551], ["Si", 0.6667, 0.8333, 0.3551], ["Si", 0.5, 1.0, 0.3551], ["Si", 0.6667, 0.3333, 0.3551], ["Si", 0.8333, 0.6667, 0.3551], ["Si", 0.8333, 0.1667, 0.3551], ["C", 0.1667, 0.6667, 0.3421], ["C", 0.3333, 0.0, 0.3421], ["C", 0.1667, 0.1667, 0.3421], ["C", 0.3333, 0.5, 0.3421], ["C", 0.5, 0.8333, 0.3421], ["C", 0.5, 0.3333, 0.3421], ["C", 0.6667, 0.6667, 0.3421], ["C", 0.8333, 0.0, 0.3421], ["C", 0.6667, 0.1667, 0.3421], ["C", 0.8333, 0.5, 0.3421], ["C", 0.0, 0.8333, 0.3421], ["C", 0.0, 0.3333, 0.3421], ["H", 0.1667, 0.6667, 0.3202], ["H", 0.3333, 0.0, 0.3202], ["H", 0.1667, 0.1667, 0.3202], ["H", 0.3333, 0.5, 0.3202], ["H", 0.5, 0.8333, 0.3202], ["H", 0.5, 0.3333, 0.3202], ["H", 0.6667, 0.6667, 0.3202], ["H", 0.8333, 0.0, 0.3202], ["H", 0.6667, 0.1667, 0.3202], ["H", 0.8333, 0.5, 0.3202], ["H", 0.0, 0.8333, 0.3202], ["H", 0.0, 0.3333, 0.3202], ["Si", 0.0076, 0.5082, 0.0001], ["Si", 0.1679, 0.8404, 0.9994], ["Si", 0.9969, 0.005, 0.9971], ["Si", 0.1749, 0.3452, 0.998], ["Si", 0.3337, 0.6777, 0.0023], ["Si", 0.3334, 0.17, 0.9984], ["Si", 0.5054, 0.499, 0.0025], ["Si", 0.6618, 0.8284, 0.999], ["Si", 0.5082, 0.0029, 0.9996], ["Si", 0.6713, 0.3333, 0.0], ["Si", 0.8357, 0.6682, 0.999], ["Si", 0.8376, 0.1739, 0.0006], ["C", 0.1669, 0.6741, 0.014], ["C", 0.338, 0.0045, 0.0117], ["C", 0.1666, 0.1714, 0.0109], ["C", 0.3389, 0.5077, 0.0128], ["C", 0.5035, 0.8374, 0.0138], ["C", 0.502, 0.3309, 0.0133], ["C", 0.6705, 0.6684, 0.0131], ["C", 0.8306, 0.0004, 0.0115], ["C", 0.6702, 0.1695, 0.0136], ["C", 0.8363, 0.5024, 0.0125], ["C", 0.9998, 0.8389, 0.0116], ["C", 0.0067, 0.3397, 0.0125], ["Si", 0.1663, 0.6681, 0.052], ["Si", 0.3342, 0.0009, 0.0509], ["Si", 0.1661, 0.1672, 0.0505], ["Si", 0.3337, 0.5009, 0.0516], ["Si", 0.5011, 0.8344, 0.0519], ["Si", 0.5002, 0.332, 0.0517], ["Si", 0.6679, 0.6675, 0.0517], ["Si", 0.8328, 0.9996, 0.0508], ["Si", 0.667, 0.167, 0.0518], ["Si", 0.8338, 0.5005, 0.0513], ["Si", 0.9998, 0.8346, 0.0508], ["Si", 0.0015, 0.3344, 0.0513], ["C", 0.1667, 0.5, 0.0644], ["C", 0.3333, 0.8333, 0.0644], ["C", 0.1667, 1.0, 0.0644], ["C", 0.3333, 0.3333, 0.0644], ["C", 0.5, 0.6667, 0.0644], ["C", 0.5, 0.1667, 0.0644], ["C", 0.6667, 0.5, 0.0644], ["C", 0.8333, 0.8333, 0.0644], ["C", 0.6667, 1.0, 0.0644], ["C", 0.8333, 0.3333, 0.0644], ["C", 0.0, 0.6667, 0.0644], ["C", 0.0, 0.1667, 0.0644], ["Si", 0.1667, 0.5, 0.1032], ["Si", 0.3333, 0.8333, 0.1032], ["Si", 0.1667, 1.0, 0.1032], ["Si", 0.3333, 0.3333, 0.1032], ["Si", 0.5, 0.6667, 0.1032], ["Si", 0.5, 0.1667, 0.1032], ["Si", 0.6667, 0.5, 0.1032], ["Si", 0.8333, 0.8333, 0.1032], ["Si", 0.6667, 1.0, 0.1032], ["Si", 0.8333, 0.3333, 0.1032], ["Si", 0.0, 0.6667, 0.1032], ["Si", 0.0, 0.1667, 0.1032], ["C", 0.1667, 0.6667, 0.1161], ["C", 0.3333, 0.0, 0.1161], ["C", 0.1667, 0.1667, 0.1161], ["C", 0.3333, 0.5, 0.1161], ["C", 0.5, 0.8333, 0.1161], ["C", 0.5, 0.3333, 0.1161], ["C", 0.6667, 0.6667, 0.1161], ["C", 0.8333, 0.0, 0.1161], ["C", 0.6667, 0.1667, 0.1161], ["C", 0.8333, 0.5, 0.1161], ["C", 0.0, 0.8333, 0.1161], ["C", 0.0, 0.3333, 0.1161], ["Si", 0.1667, 0.6667, 0.1547], ["Si", 0.3333, 0.0, 0.1547], ["Si", 0.1667, 0.1667, 0.1547], ["Si", 0.3333, 0.5, 0.1547], ["Si", 0.5, 0.8333, 0.1547], ["Si", 0.5, 0.3333, 0.1547], ["Si", 0.6667, 0.6667, 0.1547], ["Si", 0.8333, 0.0, 0.1547], ["Si", 0.6667, 0.1667, 0.1547], ["Si", 0.8333, 0.5, 0.1547], ["Si", 0.0, 0.8333, 0.1547], ["Si", 0.0, 0.3333, 0.1547], ["C", 1.0, 0.5, 0.1675], ["C", 0.1667, 0.8333, 0.1675], ["C", 0.0, 0.0, 0.1675], ["C", 0.1667, 0.3333, 0.1675], ["C", 0.3333, 0.6667, 0.1675], ["C", 0.3333, 0.1667, 0.1675], ["C", 0.5, 0.5, 0.1675], ["C", 0.6667, 0.8333, 0.1675], ["C", 0.5, 1.0, 0.1675], ["C", 0.6667, 0.3333, 0.1675], ["C", 0.8333, 0.6667, 0.1675], ["C", 0.8333, 0.1667, 0.1675], ["Si", 1.0, 0.5, 0.2063], ["Si", 0.1667, 0.8333, 0.2063], ["Si", 0.0, 0.0, 0.2063], ["Si", 0.1667, 0.3333, 0.2063], ["Si", 0.3333, 0.6667, 0.2063], ["Si", 0.3333, 0.1667, 0.2063], ["Si", 0.5, 0.5, 0.2063], ["Si", 0.6667, 0.8333, 0.2063], ["Si", 0.5, 1.0, 0.2063], ["Si", 0.6667, 0.3333, 0.2063], ["Si", 0.8333, 0.6667, 0.2063], ["Si", 0.8333, 0.1667, 0.2063], ["C", 0.1667, 0.6667, 0.2192], ["C", 0.3333, 0.0, 0.2192], ["C", 0.1667, 0.1667, 0.2192], ["C", 0.3333, 0.5, 0.2192], ["C", 0.5, 0.8333, 0.2192], ["C", 0.5, 0.3333, 0.2192], ["C", 0.6667, 0.6667, 0.2192], ["C", 0.8333, 0.0, 0.2192], ["C", 0.6667, 0.1667, 0.2192], ["C", 0.8333, 0.5, 0.2192], ["C", 0.0, 0.8333, 0.2192], ["C", 0.0, 0.3333, 0.2192], ["H", 0.1667, 0.6667, 0.2412], ["H", 0.3333, 0.0, 0.2412], ["H", 0.1667, 0.1667, 0.2412], ["H", 0.3333, 0.5, 0.2412], ["H", 0.5, 0.8333, 0.2412], ["H", 0.5, 0.3333, 0.2412], ["H", 0.6667, 0.6667, 0.2412], ["H", 0.8333, 0.0, 0.2412], ["H", 0.6667, 0.1667, 0.2412], ["H", 0.8333, 0.5, 0.2412], ["H", 0.0, 0.8333, 0.2412], ["H", 0.0, 0.3333, 0.2412], ["Y", 0.585, 0.7661, 0.8911], ["O", 0.5113, 0.4861, 0.9692], ["O", 0.001, 0.582, 0.9122], ["O", 0.4764, 0.9853, 0.5956], ["Y", 0.6062, 0.6513, 0.6923], ["O", 0.778, 0.5635, 0.8113], ["Y", 0.6575, 0.4871, 0.9401], ["Sr", 0.3704, 0.7982, 0.6811], ["O", 0.8242, 0.8997, 0.9046], ["O", 0.7584, 0.5979, 0.6729], ["Y", 0.9361, 0.3371, 0.7408], ["O", 0.3861, 0.3899, 0.6831], ["O", 0.8245, 0.3208, 0.7798], ["Y", 0.2741, 0.8057, 0.8069], ["Y", 0.2203, 0.1315, 0.7729], ["O", 0.0905, 0.2572, 0.757], ["O", 0.3445, 0.6625, 0.9099], ["Sr", 0.0738, 0.4339, 0.6241], ["O", 0.9826, 0.0087, 0.9632], ["O", 0.5707, 0.292, 0.9121], ["O", 0.9852, 0.2293, 0.7017], ["Y", 0.947, 0.5021, 0.8081], ["O", 0.2818, 0.9367, 0.9118], ["O", 0.2865, 0.9673, 0.7797], ["Y", 0.8871, 0.3705, 0.9371], ["O", 0.4521, 0.0355, 0.6589], ["O", 0.6527, 0.3233, 0.5956], ["O", 0.1802, 0.0699, 0.6462], ["Y", 0.946, 0.044, 0.7259], ["O", 0.4087, 0.6312, 0.7212], ["Sr", 0.4749, 0.397, 0.8789], ["O", 0.771, 0.0729, 0.7477], ["O", 0.5293, 0.0054, 0.9662], ["O", 0.6228, 0.9929, 0.9007], ["O", 0.8328, 0.3494, 0.6549], ["Sr", 0.3351, 0.3269, 0.6284], ["O", 0.5937, 0.8178, 0.6691], ["O", 0.5593, 0.5827, 0.9157], ["O", 0.8475, 0.7229, 0.594], ["Y", 0.2211, 0.4418, 0.6957], ["Sr", 0.9773, 0.8312, 0.932], ["Y", 0.1963, 0.3131, 0.8356], ["Y", 0.5474, 0.4115, 0.8102], ["O", 0.8412, 0.1888, 0.9674], ["Y", 0.5714, 0.8515, 0.7426], ["O", 0.0252, 0.5223, 0.9668], ["O", 0.2042, 0.2809, 0.8785], ["O", 0.4431, 0.3022, 0.7721], ["Sr", 0.3151, 0.1356, 0.6885], ["O", 0.7446, 0.8246, 0.7217], ["O", 0.0822, 0.7075, 0.834], ["O", 0.6864, 0.8631, 0.5954], ["Sr", 0.8771, 0.1109, 0.8733], ["O", 0.3307, 0.163, 0.5946], ["O", 0.9287, 0.2209, 0.9165], ["O", 0.0647, 0.5448, 0.7146], ["O", 0.3316, 0.1748, 0.9648], ["Sr", 0.7797, 0.5293, 0.6229], ["O", 0.2575, 0.5585, 0.6592], ["Y", 0.4453, 0.1027, 0.939], ["O", 0.8641, 0.166, 0.5963], ["Y", 0.5455, 0.7505, 0.8239], ["Sr", 0.6949, 0.1096, 0.6884], ["O", 0.2009, 0.376, 0.9646], ["O", 0.0215, 0.367, 0.8345], ["O", 0.1362, 0.6194, 0.7798], ["Sr", 0.8817, 0.1324, 0.7969], ["Sr", 0.3008, 0.5166, 0.7685], ["O", 0.1663, 0.3152, 0.5959], ["Y", 0.2046, 0.7235, 0.9355], ["O", 0.1657, 0.8478, 0.9661], ["Sr", 0.878, 0.776, 0.8383], ["Sr", 0.1401, 0.2044, 0.9299], ["Y", 0.7526, 0.0055, 0.9389], ["Sr", 0.1846, 0.8026, 0.7408], ["O", 0.4784, 0.2541, 0.8416], ["O", 0.6398, 0.8072, 0.9654], ["O", 0.405, 0.8091, 0.8453], ["Y", 0.3027, 0.9904, 0.622], ["O", 0.1463, 0.8432, 0.5944], ["O", 0.1387, 0.0172, 0.731], ["O", 0.6778, 0.3287, 0.966], ["O", 0.3287, 0.6964, 0.9692], ["Y", 0.862, 0.4833, 0.6888], ["Sr", 0.5758, 0.1782, 0.7564], ["Sr", 0.6736, 0.1528, 0.6223], ["O", 0.7622, 0.9369, 0.8307], ["O", 0.2981, 0.6446, 0.5955], ["Sr", 0.9419, 0.9707, 0.6136], ["O", 0.8293, 0.658, 0.9653], ["O", 0.5096, 0.5119, 0.5973], ["Y", 0.4053, 0.5799, 0.9467], ["O", 0.4661, 0.7817, 0.7834], ["O", 0.3898, 0.4939, 0.8145], ["O", 0.6106, 0.6498, 0.8564], ["Sr", 0.1559, 0.5994, 0.8712], ["O", 0.4575, 0.9526, 0.7232], ["Sr", 0.4947, 0.707, 0.6232], ["O", 0.9692, 0.5148, 0.5948], ["O", 0.7404, 0.3117, 0.7176], ["O", 0.1018, 0.124, 0.8105], ["Sr", 0.458, 0.0385, 0.872]]}, "structure_after_r2scan": {"lattice_angstrom": [[9.228, 5.328, 0.0], [-9.228, 5.328, 0.0], [0.0, 0.0, 48.815]], "sites_fractional": [["Si", 0.9945, 0.5039, 0.5628], ["Si", 0.1625, 0.8326, 0.5613], ["Si", 0.0012, 0.0014, 0.5501], ["Si", 0.1688, 0.3325, 0.5625], ["Si", 0.3255, 0.6622, 0.5633], ["Si", 0.3353, 0.1629, 0.5618], ["Si", 0.5005, 0.4998, 0.5636], ["Si", 0.6684, 0.8364, 0.5624], ["Si", 0.4956, 0.9935, 0.5614], ["Si", 0.663, 0.3289, 0.5631], ["Si", 0.8294, 0.6713, 0.562], ["Si", 0.843, 0.1705, 0.5627], ["C", 0.1629, 0.6669, 0.549], ["C", 0.3315, 0.9975, 0.5481], ["C", 0.1699, 0.1675, 0.548], ["C", 0.3334, 0.4988, 0.5496], ["C", 0.4978, 0.8292, 0.5493], ["C", 0.4988, 0.3322, 0.5495], ["C", 0.6638, 0.6678, 0.5491], ["C", 0.8339, 0.0018, 0.5477], ["C", 0.6684, 0.1636, 0.5501], ["C", 0.8278, 0.5008, 0.5494], ["C", 0.9978, 0.8323, 0.5471], ["C", 0.0035, 0.3381, 0.5495], ["Si", 0.1665, 0.6666, 0.5104], ["Si", 0.3336, 0.9994, 0.5099], ["Si", 0.1688, 0.1684, 0.5087], ["Si", 0.3335, 0.5004, 0.5108], ["Si", 0.499, 0.8314, 0.5105], ["Si", 0.5004, 0.3334, 0.5106], ["Si", 0.6648, 0.6657, 0.5104], ["Si", 0.8317, 0.0001, 0.5086], ["Si", 0.6674, 0.1666, 0.5108], ["Si", 0.8314, 0.4996, 0.5106], ["Si", 0.9994, 0.8315, 0.5084], ["Si", 0.0009, 0.3354, 0.5106], ["C", 0.1667, 0.5, 0.497], ["C", 0.3333, 0.8333, 0.497], ["C", 0.1667, 1.0, 0.497], ["C", 0.3333, 0.3333, 0.497], ["C", 0.5, 0.6667, 0.497], ["C", 0.5, 0.1667, 0.497], ["C", 0.6667, 0.5, 0.497], ["C", 0.8333, 0.8333, 0.497], ["C", 0.6667, 1.0, 0.497], ["C", 0.8333, 0.3333, 0.497], ["C", 0.0, 0.6667, 0.497], ["C", 0.0, 0.1667, 0.497], ["Si", 0.1667, 0.5, 0.4582], ["Si", 0.3333, 0.8333, 0.4582], ["Si", 0.1667, 1.0, 0.4582], ["Si", 0.3333, 0.3333, 0.4582], ["Si", 0.5, 0.6667, 0.4582], ["Si", 0.5, 0.1667, 0.4582], ["Si", 0.6667, 0.5, 0.4582], ["Si", 0.8333, 0.8333, 0.4582], ["Si", 0.6667, 1.0, 0.4582], ["Si", 0.8333, 0.3333, 0.4582], ["Si", 0.0, 0.6667, 0.4582], ["Si", 0.0, 0.1667, 0.4582], ["C", 0.1667, 0.6667, 0.4453], ["C", 0.3333, 0.0, 0.4453], ["C", 0.1667, 0.1667, 0.4453], ["C", 0.3333, 0.5, 0.4453], ["C", 0.5, 0.8333, 0.4453], ["C", 0.5, 0.3333, 0.4453], ["C", 0.6667, 0.6667, 0.4453], ["C", 0.8333, 0.0, 0.4453], ["C", 0.6667, 0.1667, 0.4453], ["C", 0.8333, 0.5, 0.4453], ["C", 0.0, 0.8333, 0.4453], ["C", 0.0, 0.3333, 0.4453], ["Si", 0.1667, 0.6667, 0.4066], ["Si", 0.3333, 0.0, 0.4066], ["Si", 0.1667, 0.1667, 0.4066], ["Si", 0.3333, 0.5, 0.4066], ["Si", 0.5, 0.8333, 0.4066], ["Si", 0.5, 0.3333, 0.4066], ["Si", 0.6667, 0.6667, 0.4066], ["Si", 0.8333, 0.0, 0.4066], ["Si", 0.6667, 0.1667, 0.4066], ["Si", 0.8333, 0.5, 0.4066], ["Si", 0.0, 0.8333, 0.4066], ["Si", 0.0, 0.3333, 0.4066], ["C", 1.0, 0.5, 0.3939], ["C", 0.1667, 0.8333, 0.3939], ["C", 0.0, 0.0, 0.3939], ["C", 0.1667, 0.3333, 0.3939], ["C", 0.3333, 0.6667, 0.3939], ["C", 0.3333, 0.1667, 0.3939], ["C", 0.5, 0.5, 0.3939], ["C", 0.6667, 0.8333, 0.3939], ["C", 0.5, 1.0, 0.3939], ["C", 0.6667, 0.3333, 0.3939], ["C", 0.8333, 0.6667, 0.3939], ["C", 0.8333, 0.1667, 0.3939], ["Si", 1.0, 0.5, 0.3551], ["Si", 0.1667, 0.8333, 0.3551], ["Si", 0.0, 0.0, 0.3551], ["Si", 0.1667, 0.3333, 0.3551], ["Si", 0.3333, 0.6667, 0.3551], ["Si", 0.3333, 0.1667, 0.3551], ["Si", 0.5, 0.5, 0.3551], ["Si", 0.6667, 0.8333, 0.3551], ["Si", 0.5, 1.0, 0.3551], ["Si", 0.6667, 0.3333, 0.3551], ["Si", 0.8333, 0.6667, 0.3551], ["Si", 0.8333, 0.1667, 0.3551], ["C", 0.1667, 0.6667, 0.3421], ["C", 0.3333, 0.0, 0.3421], ["C", 0.1667, 0.1667, 0.3421], ["C", 0.3333, 0.5, 0.3421], ["C", 0.5, 0.8333, 0.3421], ["C", 0.5, 0.3333, 0.3421], ["C", 0.6667, 0.6667, 0.3421], ["C", 0.8333, 0.0, 0.3421], ["C", 0.6667, 0.1667, 0.3421], ["C", 0.8333, 0.5, 0.3421], ["C", 0.0, 0.8333, 0.3421], ["C", 0.0, 0.3333, 0.3421], ["H", 0.1667, 0.6667, 0.3202], ["H", 0.3333, 0.0, 0.3202], ["H", 0.1667, 0.1667, 0.3202], ["H", 0.3333, 0.5, 0.3202], ["H", 0.5, 0.8333, 0.3202], ["H", 0.5, 0.3333, 0.3202], ["H", 0.6667, 0.6667, 0.3202], ["H", 0.8333, 0.0, 0.3202], ["H", 0.6667, 0.1667, 0.3202], ["H", 0.8333, 0.5, 0.3202], ["H", 0.0, 0.8333, 0.3202], ["H", 0.0, 0.3333, 0.3202], ["Si", 0.0031, 0.504, 0.9994], ["Si", 0.1663, 0.8371, 0.9995], ["Si", 0.9953, 0.0025, 0.9975], ["Si", 0.1719, 0.3416, 0.9984], ["Si", 0.3312, 0.6747, 0.0022], ["Si", 0.3324, 0.1682, 0.9985], ["Si", 0.5043, 0.4973, 0.0031], ["Si", 0.6596, 0.8254, 0.9993], ["Si", 0.506, 0.0003, 0.9997], ["Si", 0.6685, 0.3315, 0.0009], ["Si", 0.8355, 0.6679, 0.9998], ["Si", 0.8346, 0.1704, 0.9998], ["C", 0.1641, 0.6701, 0.0137], ["C", 0.3364, 0.0025, 0.0116], ["C", 0.1653, 0.1691, 0.0108], ["C", 0.337, 0.5054, 0.0127], ["C", 0.5011, 0.8347, 0.0137], ["C", 0.4996, 0.329, 0.0137], ["C", 0.6693, 0.6668, 0.0135], ["C", 0.829, 0.9985, 0.0114], ["C", 0.6687, 0.1671, 0.0134], ["C", 0.8348, 0.501, 0.0126], ["C", 0.9997, 0.838, 0.0118], ["C", 0.0034, 0.3365, 0.012], ["Si", 0.1656, 0.6672, 0.0518], ["Si", 0.3341, 0.0006, 0.0509], ["Si", 0.1659, 0.1667, 0.0506], ["Si", 0.3335, 0.5008, 0.0516], ["Si", 0.5006, 0.834, 0.0519], ["Si", 0.4996, 0.3315, 0.0519], ["Si", 0.6677, 0.6673, 0.0518], ["Si", 0.8323, 0.9994, 0.0508], ["Si", 0.6669, 0.1665, 0.0517], ["Si", 0.8338, 0.5002, 0.0514], ["Si", 0.9998, 0.8345, 0.051], ["Si", 0.0007, 0.3338, 0.0511], ["C", 0.1667, 0.5, 0.0644], ["C", 0.3333, 0.8333, 0.0644], ["C", 0.1667, 1.0, 0.0644], ["C", 0.3333, 0.3333, 0.0644], ["C", 0.5, 0.6667, 0.0644], ["C", 0.5, 0.1667, 0.0644], ["C", 0.6667, 0.5, 0.0644], ["C", 0.8333, 0.8333, 0.0644], ["C", 0.6667, 1.0, 0.0644], ["C", 0.8333, 0.3333, 0.0644], ["C", 0.0, 0.6667, 0.0644], ["C", 0.0, 0.1667, 0.0644], ["Si", 0.1667, 0.5, 0.1032], ["Si", 0.3333, 0.8333, 0.1032], ["Si", 0.1667, 1.0, 0.1032], ["Si", 0.3333, 0.3333, 0.1032], ["Si", 0.5, 0.6667, 0.1032], ["Si", 0.5, 0.1667, 0.1032], ["Si", 0.6667, 0.5, 0.1032], ["Si", 0.8333, 0.8333, 0.1032], ["Si", 0.6667, 1.0, 0.1032], ["Si", 0.8333, 0.3333, 0.1032], ["Si", 0.0, 0.6667, 0.1032], ["Si", 0.0, 0.1667, 0.1032], ["C", 0.1667, 0.6667, 0.1161], ["C", 0.3333, 0.0, 0.1161], ["C", 0.1667, 0.1667, 0.1161], ["C", 0.3333, 0.5, 0.1161], ["C", 0.5, 0.8333, 0.1161], ["C", 0.5, 0.3333, 0.1161], ["C", 0.6667, 0.6667, 0.1161], ["C", 0.8333, 0.0, 0.1161], ["C", 0.6667, 0.1667, 0.1161], ["C", 0.8333, 0.5, 0.1161], ["C", 0.0, 0.8333, 0.1161], ["C", 0.0, 0.3333, 0.1161], ["Si", 0.1667, 0.6667, 0.1547], ["Si", 0.3333, 0.0, 0.1547], ["Si", 0.1667, 0.1667, 0.1547], ["Si", 0.3333, 0.5, 0.1547], ["Si", 0.5, 0.8333, 0.1547], ["Si", 0.5, 0.3333, 0.1547], ["Si", 0.6667, 0.6667, 0.1547], ["Si", 0.8333, 0.0, 0.1547], ["Si", 0.6667, 0.1667, 0.1547], ["Si", 0.8333, 0.5, 0.1547], ["Si", 0.0, 0.8333, 0.1547], ["Si", 0.0, 0.3333, 0.1547], ["C", 1.0, 0.5, 0.1675], ["C", 0.1667, 0.8333, 0.1675], ["C", 0.0, 0.0, 0.1675], ["C", 0.1667, 0.3333, 0.1675], ["C", 0.3333, 0.6667, 0.1675], ["C", 0.3333, 0.1667, 0.1675], ["C", 0.5, 0.5, 0.1675], ["C", 0.6667, 0.8333, 0.1675], ["C", 0.5, 1.0, 0.1675], ["C", 0.6667, 0.3333, 0.1675], ["C", 0.8333, 0.6667, 0.1675], ["C", 0.8333, 0.1667, 0.1675], ["Si", 1.0, 0.5, 0.2063], ["Si", 0.1667, 0.8333, 0.2063], ["Si", 0.0, 0.0, 0.2063], ["Si", 0.1667, 0.3333, 0.2063], ["Si", 0.3333, 0.6667, 0.2063], ["Si", 0.3333, 0.1667, 0.2063], ["Si", 0.5, 0.5, 0.2063], ["Si", 0.6667, 0.8333, 0.2063], ["Si", 0.5, 1.0, 0.2063], ["Si", 0.6667, 0.3333, 0.2063], ["Si", 0.8333, 0.6667, 0.2063], ["Si", 0.8333, 0.1667, 0.2063], ["C", 0.1667, 0.6667, 0.2192], ["C", 0.3333, 0.0, 0.2192], ["C", 0.1667, 0.1667, 0.2192], ["C", 0.3333, 0.5, 0.2192], ["C", 0.5, 0.8333, 0.2192], ["C", 0.5, 0.3333, 0.2192], ["C", 0.6667, 0.6667, 0.2192], ["C", 0.8333, 0.0, 0.2192], ["C", 0.6667, 0.1667, 0.2192], ["C", 0.8333, 0.5, 0.2192], ["C", 0.0, 0.8333, 0.2192], ["C", 0.0, 0.3333, 0.2192], ["H", 0.1667, 0.6667, 0.2412], ["H", 0.3333, 0.0, 0.2412], ["H", 0.1667, 0.1667, 0.2412], ["H", 0.3333, 0.5, 0.2412], ["H", 0.5, 0.8333, 0.2412], ["H", 0.5, 0.3333, 0.2412], ["H", 0.6667, 0.6667, 0.2412], ["H", 0.8333, 0.0, 0.2412], ["H", 0.6667, 0.1667, 0.2412], ["H", 0.8333, 0.5, 0.2412], ["H", 0.0, 0.8333, 0.2412], ["H", 0.0, 0.3333, 0.2412], ["Y", 0.5708, 0.7346, 0.8903], ["O", 0.5117, 0.4845, 0.9698], ["O", 0.0008, 0.5653, 0.9109], ["O", 0.477, 0.979, 0.5946], ["Y", 0.5916, 0.585, 0.6931], ["O", 0.7713, 0.492, 0.8159], ["Y", 0.6651, 0.4933, 0.942], ["Sr", 0.3595, 0.7402, 0.6809], ["O", 0.8137, 0.8748, 0.9054], ["O", 0.752, 0.539, 0.675], ["Y", 0.9233, 0.2616, 0.742], ["O", 0.3861, 0.343, 0.6849], ["O", 0.8158, 0.2533, 0.7815], ["Y", 0.2711, 0.7326, 0.8091], ["Y", 0.2155, 0.0595, 0.7745], ["O", 0.0805, 0.1832, 0.7585], ["O", 0.3363, 0.6482, 0.9099], ["Sr", 0.0587, 0.3965, 0.6237], ["O", 0.9797, 0.0054, 0.9634], ["O", 0.6175, 0.299, 0.9147], ["O", 0.9765, 0.1571, 0.7031], ["Y", 0.9429, 0.433, 0.8104], ["O", 0.2824, 0.935, 0.9131], ["O", 0.2803, 0.8944, 0.7819], ["Y", 0.8689, 0.3547, 0.9357], ["O", 0.4432, 0.9824, 0.6592], ["O", 0.6554, 0.3157, 0.5964], ["O", 0.1831, 0.0435, 0.6466], ["Y", 0.9368, 0.9718, 0.7274], ["O", 0.3933, 0.5658, 0.7223], ["Sr", 0.4922, 0.3693, 0.8809], ["O", 0.7632, 0.0042, 0.7486], ["O", 0.5251, 0.9997, 0.9661], ["O", 0.6137, 0.9636, 0.8988], ["O", 0.8316, 0.2933, 0.6573], ["Sr", 0.3372, 0.3137, 0.6285], ["O", 0.5845, 0.7607, 0.6715], ["O", 0.5408, 0.5544, 0.9158], ["O", 0.8412, 0.7055, 0.5946], ["Y", 0.2072, 0.3804, 0.6964], ["Sr", 0.9858, 0.8347, 0.9332], ["Y", 0.2081, 0.254, 0.838], ["Y", 0.5416, 0.3412, 0.8106], ["O", 0.8351, 0.1788, 0.9662], ["Y", 0.5616, 0.7818, 0.7431], ["O", 0.0123, 0.5123, 0.9658], ["O", 0.224, 0.2791, 0.8811], ["O", 0.4386, 0.2283, 0.7728], ["Sr", 0.3124, 0.0871, 0.6886], ["O", 0.7326, 0.7507, 0.724], ["O", 0.0826, 0.6363, 0.8363], ["O", 0.6936, 0.8637, 0.5952], ["Sr", 0.8521, 0.0727, 0.8731], ["O", 0.3274, 0.1495, 0.5951], ["O", 0.9225, 0.2125, 0.9134], ["O", 0.0514, 0.4722, 0.7163], ["O", 0.3322, 0.1721, 0.9645], ["Sr", 0.7906, 0.5176, 0.6234], ["O", 0.2438, 0.4962, 0.66], ["Y", 0.4539, 0.1068, 0.9398], ["O", 0.8696, 0.1674, 0.5955], ["Y", 0.5517, 0.6899, 0.8238], ["Sr", 0.6881, 0.0437, 0.6877], ["O", 0.1962, 0.3695, 0.9648], ["O", 0.0139, 0.291, 0.8345], ["O", 0.1301, 0.5482, 0.782], ["Sr", 0.8905, 0.0723, 0.7985], ["Sr", 0.2914, 0.4469, 0.7697], ["O", 0.1732, 0.3088, 0.5954], ["Y", 0.1975, 0.7118, 0.936], ["O", 0.1626, 0.8403, 0.9662], ["Sr", 0.8735, 0.7085, 0.8435], ["Sr", 0.1347, 0.1996, 0.9306], ["Y", 0.7461, 0.9893, 0.9389], ["Sr", 0.1827, 0.7343, 0.7427], ["O", 0.443, 0.1979, 0.8436], ["O", 0.637, 0.801, 0.9657], ["O", 0.4181, 0.7535, 0.8462], ["Y", 0.3068, 0.9702, 0.621], ["O", 0.1381, 0.8398, 0.5941], ["O", 0.1298, 0.945, 0.7331], ["O", 0.6707, 0.3251, 0.9671], ["O", 0.325, 0.6896, 0.9688], ["Y", 0.849, 0.4186, 0.6912], ["Sr", 0.5685, 0.103, 0.7573], ["Sr", 0.6745, 0.1332, 0.6211], ["O", 0.7662, 0.8742, 0.8301], ["O", 0.3086, 0.6508, 0.5962], ["Sr", 0.9678, 0.9519, 0.6112], ["O", 0.8328, 0.6631, 0.9659], ["O", 0.5078, 0.5025, 0.5973], ["Y", 0.3969, 0.5666, 0.9476], ["O", 0.4581, 0.7116, 0.7838], ["O", 0.3946, 0.4333, 0.8145], ["O", 0.6149, 0.6066, 0.8589], ["Sr", 0.1391, 0.5184, 0.8759], ["O", 0.448, 0.8837, 0.7241], ["Sr", 0.5069, 0.6972, 0.622], ["O", 0.9771, 0.5083, 0.5957], ["O", 0.73, 0.2396, 0.7188], ["O", 0.1094, 0.0633, 0.8125], ["Sr", 0.424, 0.9716, 0.8726]]}, "definitions": "The barrier for holes is the channel's valence edge less the insulator's, and that for electrons is the insulator's conduction edge less the channel's. By our own rule, the glass's valence edge passes over one filled level for every 20 anions, which in oxides usually puts it 0.2 to 0.7 eV under the highest, and with nitrogen can put it further. Its conduction edge passes over up to as many empty levels that are spread over fewer than ten atoms.", "run_times": ["r²SCAN and HSE06 on the channel's crystal (8 atoms): 8 s on 16 vCPUs (Intel Xeon).", "melt, quench and vibrations of the glass with PET-MAD, 6 runs (99 atoms): 1,031 to 2,502 s each on 4 vCPUs (AMD EPYC).", "r²SCAN relaxation of the glass in the DFT code, 6 runs (99 atoms): 324 to 626 s each on 16 vCPUs (AMD EPYC, Intel Xeon).", "levels of the glass in the DFT code, once with HSE06 and twice with dielectric-dependent PBE0, 6 runs (99 atoms): 222 to 485 s each on 16 vCPUs (AMD EPYC, Intel Xeon).", "melt and quench of the insulator on the channel with PET-MAD, 10 runs (270 atoms): 1,021 to 1,315 s each on 16 vCPUs (AMD EPYC).", "r²SCAN relaxation of the stack in the DFT code, 10 runs (366 atoms): 287 to 1,108 s each on 16 vCPUs (Intel Xeon)."]}